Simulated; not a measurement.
{"material": "Nb₃Ga on N-terminated diamond(001)", "family": "contacts to diamond", "design": {"semiconductor": "diamond", "face": "(001)", "contact": "Nb3Ga", "termination": "N"}, "name": "Nb₃Ga on N-terminated diamond(001)", "semiconductor": "diamond", "semiconductor_face": "(001)", "contact": "Nb3Ga", "contact_structure": "relaxed from COD 1522559", "contact_space_group": "Pm-3n", "spin": "none, so any magnetic order is left out", "terminating_element": "N", "segregated_element": null, "method": "Periodic cells of alternating semiconductor and contact, each with two interfaces and its own orientation of the contact, which takes the strain. The learned potential PET-MAD chose each cell's endings and arrangement. Our DFT code then relaxed all but the semiconductor's middle in r²SCAN (PAW, 480 eV). A barrier joins r²SCAN's Fermi level to the bulk's HSE06 band edges through the electrostatic potential in that middle, with spin–orbit coupling in the valence edge. It and the interface energy are means of the cell's two interfaces. The interface energy is against the bulk semiconductor and the strained contact, whose strain energy is the learned potential's, at the chemical potentials given, which are in the middle of any range that is left free, and against the pure element for any added atoms. That with no reservoir has each cell at the potentials that favour it least, of those that the two crystals allow. A relaxation has settled once its forces are under 0.12 eV/Å and the next step promises under 0.03 eV, or once they are under 0.35 eV/Å and two steps have gained under 0.03 eV.", "check_against_measurements": {"summary": "This method failed its comparison with measurements on such contacts. Against published hole barriers of 38 contacts on bare or terminated diamond, it was 0.62 eV off (root mean square), and 0.31 eV too high on average. The difference between two contacts or terminations was 0.66 eV off, which ties with the 0.67 eV of predicting none. Compounds and interface energies are unchecked. That comparison came before terminated faces were made to keep their order, and a rerun of most of those cases was no better. The calculated gap is 5.30 eV, against a measured 5.47 (as quoted by Baumann and Nemanich, Journal of Applied Physics 83, 2072, 1998). So these values are this method's, and aren't known to be a real contact's.", "properties": {}}, "notes": ["every interface is clean and at 0 K; the search lets the outer 3 to 4 Å of each crystal mix, which for a reactive metal can take up most or all of the contact, as that may be only 11 Å thick", "the search is short and can miss the lowest arrangement, and the barriers have no image lowering or band bending", "the k-mesh is shifted to leave out the zone's centre, so states at a band's very edge aren't sampled; a negative barrier means that the Fermi level lies in the band, and its size is rough", "VASP supplied the band edges' small steps from the k-mesh to the true extrema, and the spin–orbit shift", "each face has one terminating atom for each of its outer atoms, and the search favoured arrangements that keep that layer on it under the contact"], "electron_barrier_eV": 3.02, "hole_barrier_eV": 2.28, "hse06_band_gap_eV": 5.3, "interface_energy_J_per_m2": 2.25, "interface_energy_with_no_reservoir_J_per_m2": 2.37, "values_are": "means over the cells", "cells_without_a_result": 0, "barrier_standard_error_eV": 0.12, "barrier_standard_error_is": "from the 0.17 eV by which such a contact's cells usually scatter", "chemical_potentials_against_the_elements_eV": {"C": 0.0, "Nb": -0.16, "Ga": -0.47}, "cells": [{"contact_face": "(100)", "contact_strains_percent": [-2.4, -2.4], "area_angstrom2": 25.4, "formula": "C72Ga5N8Nb16", "electron_barrier_eV": 2.94, "hole_barrier_eV": 2.35, "interface_energy_J_per_m2": 2.17, "k_mesh": [6, 6, 1], "largest_force_eV_per_angstrom": 0.302, "relaxation_settled": true, "thickest_mixed_layer_angstrom": 0.0, "contact_atoms": 21, "contact_atoms_over_3.6_angstrom_from_the_semiconductors": 15, "structure_from_the_learned_potential": {"lattice_angstrom": [[5.035, 0.0, 0.0], [0.0, 5.035, 0.0], [2.519, -1.27, 32.04]], "species": ["Nb", "Ga", "Nb", "Nb", "Nb", "N", "N", "N", "N", "C", "C", "C", "C", "C", "C", "C", "C", "C", "C", "C", "C", "C", "C", "C", "C", "C", "C", "C", "C", "C", "C", "C", "C", "C", "C", "C", "C", "C", "C", "C", "C", "C", "C", "C", "C", "C", "C", "C", "C", "C", "C", "C", "C", "C", "C", "C", "C", "C", "C", "C", "C", "C", "C", "C", "C", "C", "C", "C", "C", "C", "C", "C", "C", "C", "C", "C", "C", "C", "C", "C", "C", "N", "N", "N", "N", "Nb", "Nb", "Nb", "Ga", "Nb", "Ga", "Nb", "Nb", "Nb", "Ga", "Nb", "Nb", "Nb", "Ga", "Nb", "Nb"], "cartesian_positions_angstrom": [[5.034, 1.267, -11.621], [2.517, 1.264, -10.564], [1.25, 3.782, -9.901], [3.786, 3.781, -9.899], [0.001, 1.263, -9.053], [3.783, 4.988, -7.986], [1.261, 4.998, -7.983], [1.25, 2.57, -7.986], [3.774, 2.568, -7.982], [2.526, 0.004, -7.162], [2.509, 2.517, -7.163], [5.036, 4.99, -7.096], [-0.005, 2.56, -7.095], [2.514, 3.777, -6.248], [2.518, 1.261, -6.26], [5.033, 1.258, -6.215], [0.002, 3.774, -6.199], [1.263, 1.26, -5.342], [3.769, 1.258, -5.343], [3.769, 3.776, -5.337], [1.266, 3.777, -5.335], [3.771, 2.516, -4.453], [1.266, 2.521, -4.453], [1.265, -0.002, -4.452], [3.77, 0.001, -4.452], [2.518, 2.518, -3.561], [2.518, 0.0, -3.561], [0.0, 2.518, -3.561], [0.0, 0.0, -3.561], [2.518, 3.777, -2.67], [2.518, 1.259, -2.67], [0.0, 3.777, -2.67], [0.0, 1.259, -2.67], [3.777, 1.259, -1.78], [3.777, 3.777, -1.78], [1.259, 1.259, -1.78], [1.259, 3.777, -1.78], [3.777, 2.518, -0.89], [3.777, 5.036, -0.89], [1.259, 2.518, -0.89], [1.259, 5.036, -0.89], [0.0, 0.0, 0.0], [0.0, 2.518, 0.0], [2.518, 0.0, 0.0], [2.518, 2.518, 0.0], [0.0, 1.259, 0.89], [0.0, 3.777, 0.89], [2.518, 1.259, 0.89], [2.518, 3.777, 0.89], [1.259, 3.777, 1.78], [1.259, 1.259, 1.78], [3.777, 3.777, 1.78], [3.777, 1.259, 1.78], [1.259, 0.0, 2.67], [1.259, 2.518, 2.67], [3.777, 0.0, 2.67], [3.777, 2.518, 2.67], [2.518, 2.518, 3.561], [2.518, 0.0, 3.561], [5.036, 2.518, 3.561], [5.036, 0.0, 3.561], [5.036, 1.254, 4.448], [5.034, 3.778, 4.446], [2.52, 3.778, 4.446], [2.519, 1.26, 4.446], [3.78, 1.254, 5.338], [1.257, 3.774, 5.338], [1.252, 1.255, 5.338], [3.781, 3.776, 5.335], [3.784, 2.516, 6.225], [1.25, 2.515, 6.222], [1.256, 5.033, 6.232], [3.776, 5.033, 6.229], [2.514, 2.51, 7.085], [2.515, 0.0, 7.101], [5.04, 2.514, 7.128], [5.038, 5.031, 7.136], [2.519, 1.293, 7.978], [2.512, 3.728, 7.978], [5.044, 1.26, 8.047], [5.038, 3.775, 8.047], [1.269, 1.302, 8.868], [3.772, 1.301, 8.864], [3.772, 3.726, 8.863], [1.261, 3.73, 8.869], [2.522, 5.029, 9.941], [1.266, 2.512, 10.777], [3.769, 2.513, 10.778], [5.035, 5.029, 11.448], [2.516, 5.028, 12.51], [2.516, 2.511, 13.683], [5.034, 3.788, 13.872], [5.031, 1.24, 13.87], [2.517, 5.03, 15.09], [5.038, 5.032, 16.467], [3.764, 2.513, 16.461], [1.272, 2.512, 16.47], [2.52, 5.033, 17.845], [2.517, 2.514, 19.241], [5.035, 3.788, 19.06], [5.031, 1.245, 19.067]]}, "structure_relaxed_in_r2scan": {"lattice_angstrom": [[5.035, 0.0, 0.0], [0.0, 5.035, 0.0], [2.531, -1.265, 32.115]], "species": ["Nb", "Ga", "Nb", "Nb", "Nb", "N", "N", "N", "N", "C", "C", "C", "C", "C", "C", "C", "C", "C", "C", "C", "C", "C", "C", "C", "C", "C", "C", "C", "C", "C", "C", "C", "C", "C", "C", "C", "C", "C", "C", "C", "C", "C", "C", "C", "C", "C", "C", "C", "C", "C", "C", "C", "C", "C", "C", "C", "C", "C", "C", "C", "C", "C", "C", "C", "C", "C", "C", "C", "C", "C", "C", "C", "C", "C", "C", "C", "C", "C", "C", "C", "C", "N", "N", "N", "N", "Nb", "Nb", "Nb", "Ga", "Nb", "Ga", "Nb", "Nb", "Nb", "Ga", "Nb", "Nb", "Nb", "Ga", "Nb", "Nb"], "cartesian_positions_angstrom": [[5.036, 1.26, -11.645], [2.519, 1.258, -10.614], [1.221, 3.776, -9.891], [3.817, 3.776, -9.89], [0.0, 1.258, -9.089], [3.787, 5.005, -7.984], [1.251, 5.007, -7.984], [1.251, 2.545, -7.983], [3.787, 2.547, -7.984], [2.519, 0.009, -7.163], [2.52, 2.508, -7.163], [5.037, 4.997, -7.088], [0.001, 2.558, -7.086], [2.52, 3.776, -6.251], [2.519, 1.258, -6.253], [5.035, 1.258, -6.219], [0.003, 3.78, -6.197], [1.265, 1.258, -5.347], [3.771, 1.258, -5.346], [3.774, 3.776, -5.343], [1.266, 3.779, -5.343], [3.774, 2.517, -4.451], [1.259, 2.52, -4.452], [1.262, -0.0, -4.449], [3.774, -0.001, -4.449], [2.518, 2.518, -3.561], [2.518, 0.0, -3.561], [0.0, 2.518, -3.561], [0.0, 0.0, -3.561], [2.518, 3.777, -2.67], [2.518, 1.259, -2.67], [0.0, 3.777, -2.67], [0.0, 1.259, -2.67], [3.777, 1.259, -1.78], [3.777, 3.777, -1.78], [1.259, 1.259, -1.78], [1.259, 3.777, -1.78], [3.777, 2.518, -0.89], [3.777, 5.036, -0.89], [1.259, 2.518, -0.89], [1.259, 5.036, -0.89], [0.0, 0.0, 0.0], [0.0, 2.518, 0.0], [2.518, 0.0, 0.0], [2.518, 2.518, 0.0], [0.0, 1.259, 0.89], [0.0, 3.777, 0.89], [2.518, 1.259, 0.89], [2.518, 3.777, 0.89], [1.259, 3.777, 1.78], [1.259, 1.259, 1.78], [3.777, 3.777, 1.78], [3.777, 1.259, 1.78], [1.259, 0.0, 2.67], [1.259, 2.518, 2.67], [3.777, 0.0, 2.67], [3.777, 2.518, 2.67], [2.518, 2.518, 3.561], [2.518, 0.0, 3.561], [5.036, 2.518, 3.561], [5.036, 0.0, 3.561], [5.035, 1.257, 4.447], [5.036, 3.779, 4.448], [2.521, 3.776, 4.454], [2.524, 1.259, 4.452], [3.786, 1.256, 5.344], [1.254, 3.78, 5.336], [1.253, 1.258, 5.333], [3.785, 3.778, 5.344], [3.79, 2.516, 6.229], [1.251, 2.518, 6.218], [1.258, 5.036, 6.227], [3.782, 5.036, 6.236], [2.519, 2.517, 7.08], [2.517, 0.002, 7.104], [5.043, 2.518, 7.142], [5.041, 5.035, 7.138], [2.518, 1.296, 7.972], [2.523, 3.74, 7.969], [5.038, 1.25, 8.047], [5.042, 3.786, 8.047], [1.268, 1.29, 8.864], [3.77, 1.294, 8.862], [3.774, 3.748, 8.863], [1.273, 3.745, 8.864], [2.522, 5.036, 9.967], [1.299, 2.518, 10.769], [3.74, 2.518, 10.773], [5.036, 5.035, 11.494], [2.519, 5.033, 12.523], [2.512, 2.515, 13.736], [5.032, 3.79, 13.924], [5.029, 1.239, 13.926], [2.514, 5.032, 15.11], [5.044, 5.031, 16.497], [3.775, 2.515, 16.452], [1.277, 2.511, 16.541], [2.538, 5.03, 17.885], [2.54, 2.512, 19.255], [5.058, 3.788, 19.067], [5.054, 1.236, 19.069]]}}, {"contact_face": "(110)", "contact_strains_percent": [3.5, -2.4], "area_angstrom2": 38.0, "formula": "C132Ga6N12Nb24", "electron_barrier_eV": 3.09, "hole_barrier_eV": 2.21, "interface_energy_J_per_m2": 2.33, "k_mesh": [6, 4, 1], "largest_force_eV_per_angstrom": 0.267, "relaxation_settled": true, "thickest_mixed_layer_angstrom": 0.0, "contact_atoms": 30, "contact_atoms_over_3.6_angstrom_from_the_semiconductors": 22, "structure_from_the_learned_potential": {"lattice_angstrom": [[5.035, 0.0, 0.0], [0.0, 7.553, 0.0], [-0.003, 2.499, 35.513]], "species": ["Ga", "Ga", "Nb", "Nb", "Nb", "Nb", "Nb", "Nb", "N", "N", "N", "N", "N", "N", "C", "C", "C", "C", "C", "C", "C", "C", "C", "C", "C", "C", "C", "C", "C", "C", "C", "C", "C", "C", "C", "C", "C", "C", "C", "C", "C", "C", "C", "C", "C", "C", "C", "C", "C", "C", "C", "C", "C", "C", "C", "C", "C", "C", "C", "C", "C", "C", "C", "C", "C", "C", "C", "C", "C", "C", "C", "C", "C", "C", "C", "C", "C", "C", "C", "C", "C", "C", "C", "C", "C", "C", "C", "C", "C", "C", "C", "C", "C", "C", "C", "C", "C", "C", "C", "C", "C", "C", "C", "C", "C", "C", "C", "C", "C", "C", "C", "C", "C", "C", "C", "C", "C", "C", "C", "C", "C", "C", "C", "C", "C", "C", "C", "C", "C", "C", "C", "C", "C", "C", "C", "C", "C", "C", "C", "C", "C", "C", "C", "C", "C", "C", "N", "N", "N", "N", "N", "N", "Nb", "Nb", "Nb", "Nb", "Nb", "Nb", "Ga", "Ga", "Nb", "Nb", "Nb", "Nb", "Nb", "Nb", "Ga", "Ga", "Nb", "Nb", "Nb", "Nb", "Nb", "Nb"], "cartesian_positions_angstrom": [[1.265, 1.842, -13.67], [3.782, 5.72, -13.67], [1.262, 4.626, -12.949], [3.784, 2.937, -12.949], [0.007, 7.557, -11.609], [2.525, 7.557, -11.61], [1.266, 2.703, -11.041], [3.783, 4.863, -11.04], [0.035, 1.247, -9.797], [5.008, 6.315, -9.796], [2.496, 1.252, -9.805], [2.554, 6.311, -9.804], [0.005, 3.783, -9.677], [2.522, 3.783, -9.678], [1.268, 6.28, -8.976], [3.78, 1.291, -8.971], [1.268, 1.239, -8.918], [3.777, 6.324, -8.914], [1.263, 3.807, -8.842], [3.78, 3.754, -8.842], [3.782, 0.023, -8.036], [1.257, 7.544, -8.03], [3.78, 2.503, -7.995], [1.257, 5.062, -8.003], [3.779, 5.05, -7.985], [1.256, 2.51, -7.986], [2.524, 7.559, -7.14], [5.033, 7.553, -7.134], [-0.002, 5.057, -7.112], [2.52, 5.058, -7.113], [2.514, 2.507, -7.113], [0.002, 2.514, -7.106], [2.514, 1.256, -6.224], [2.523, 6.308, -6.227], [2.518, 3.784, -6.234], [-0.005, 6.302, -6.22], [5.04, 1.255, -6.23], [0.004, 3.791, -6.226], [3.775, 3.783, -5.349], [3.78, 1.26, -5.339], [1.258, 1.26, -5.336], [1.262, 6.303, -5.337], [3.772, 6.302, -5.329], [1.265, 3.778, -5.346], [1.258, 5.035, -4.449], [3.774, 2.526, -4.452], [3.779, 5.036, -4.448], [3.775, 7.561, -4.447], [1.26, 2.522, -4.449], [1.26, 0.004, -4.448], [2.518, 0.0, -3.561], [2.518, 2.518, -3.561], [2.518, 5.036, -3.561], [0.0, 0.0, -3.561], [0.0, 2.518, -3.561], [0.0, 5.036, -3.561], [2.518, 1.259, -2.67], [2.518, 3.777, -2.67], [2.518, 6.294, -2.67], [0.0, 1.259, -2.67], [0.0, 3.777, -2.67], [5.036, 6.294, -2.67], [3.777, 6.294, -1.78], [3.777, 1.259, -1.78], [3.777, 3.777, -1.78], [1.259, 6.294, -1.78], [1.259, 1.259, -1.78], [1.259, 3.777, -1.78], [3.777, 7.553, -0.89], [3.777, 2.518, -0.89], [3.777, 5.036, -0.89], [1.259, 7.553, -0.89], [1.259, 2.518, -0.89], [1.259, 5.036, -0.89], [0.0, 5.036, 0.0], [0.0, 0.0, 0.0], [0.0, 2.518, 0.0], [2.518, 5.036, 0.0], [2.518, 0.0, 0.0], [2.518, 2.518, 0.0], [0.0, 6.294, 0.89], [0.0, 1.259, 0.89], [0.0, 3.777, 0.89], [2.518, 6.294, 0.89], [2.518, 1.259, 0.89], [2.518, 3.777, 0.89], [1.259, 3.777, 1.78], [1.259, 6.294, 1.78], [1.259, 1.259, 1.78], [3.777, 3.777, 1.78], [3.777, 6.294, 1.78], [3.777, 1.259, 1.78], [1.259, 5.036, 2.67], [1.259, 7.553, 2.67], [1.259, 2.518, 2.67], [3.777, 5.036, 2.67], [3.777, 7.553, 2.67], [3.777, 2.518, 2.67], [2.518, 2.518, 3.561], [2.518, 5.036, 3.561], [2.518, 0.0, 3.561], [5.036, 2.518, 3.561], [5.036, 5.036, 3.561], [5.036, 0.0, 3.561], [2.52, 6.293, 4.444], [5.033, 1.26, 4.447], [5.033, 6.295, 4.446], [2.52, 1.257, 4.445], [5.031, 3.775, 4.451], [2.517, 3.78, 4.446], [1.26, 6.301, 5.333], [1.259, 3.78, 5.333], [3.776, 1.262, 5.337], [1.259, 1.255, 5.33], [3.775, 6.29, 5.334], [3.772, 3.777, 5.336], [1.257, 2.517, 6.219], [1.256, 7.551, 6.228], [3.779, 5.038, 6.227], [3.777, 2.52, 6.227], [1.254, 5.045, 6.219], [3.776, 7.547, 6.218], [0.002, 2.512, 7.11], [2.515, 2.517, 7.108], [2.521, 7.547, 7.108], [2.511, 5.042, 7.108], [0.002, 5.044, 7.116], [-0.007, 7.551, 7.11], [2.516, 3.788, 7.991], [5.035, 1.244, 7.997], [2.513, 1.247, 7.991], [0.002, 3.785, 7.989], [2.511, 6.295, 8.019], [0.005, 6.302, 8.02], [3.773, 1.249, 8.867], [1.257, 3.787, 8.863], [1.258, 1.238, 8.886], [3.777, 3.801, 8.875], [3.775, 6.285, 8.911], [1.26, 6.306, 8.922], [3.775, 2.55, 9.713], [1.26, 2.492, 9.719], [1.262, 5.054, 9.795], [3.775, 7.53, 9.796], [1.259, 0.022, 9.852], [3.778, 5.017, 9.847], [5.032, 2.525, 10.548], [2.518, 2.523, 10.553], [2.488, 5.038, 10.677], [2.547, 7.54, 10.676], [5.006, 7.542, 10.674], [0.03, 5.039, 10.674], [3.782, 1.443, 11.921], [1.262, 3.593, 11.923], [5.035, 6.29, 12.485], [2.518, 6.291, 12.486], [1.262, 1.663, 13.829], [3.777, 3.355, 13.831], [1.26, 4.445, 14.546], [3.777, 0.573, 14.543], [1.257, 7.177, 15.385], [3.777, 5.393, 15.394], [5.037, 2.501, 16.394], [2.519, 2.502, 16.392], [1.262, 5.375, 17.263], [3.777, 7.188, 17.268], [3.778, 4.393, 18.195], [1.261, 0.614, 18.194], [1.257, 3.407, 19.126], [3.779, 1.602, 19.129], [5.038, 6.276, 20.001], [2.519, 6.278, 20.002], [1.261, 1.608, 21.0], [3.779, 3.399, 21.004]]}, "structure_relaxed_in_r2scan": {"lattice_angstrom": [[5.035, 0.0, 0.0], [0.0, 7.553, 0.0], [-0.001, 2.515, 35.408]], "species": ["Ga", "Ga", "Nb", "Nb", "Nb", "Nb", "Nb", "Nb", "N", "N", "N", "N", "N", "N", "C", "C", "C", "C", "C", "C", "C", "C", "C", "C", "C", "C", "C", "C", "C", "C", "C", "C", "C", "C", "C", "C", "C", "C", "C", "C", "C", "C", "C", "C", "C", "C", "C", "C", "C", "C", "C", "C", "C", "C", "C", "C", "C", "C", "C", "C", "C", "C", "C", "C", "C", "C", "C", "C", "C", "C", "C", "C", "C", "C", "C", "C", "C", "C", "C", "C", "C", "C", "C", "C", "C", "C", "C", "C", "C", "C", "C", "C", "C", "C", "C", "C", "C", "C", "C", "C", "C", "C", "C", "C", "C", "C", "C", "C", "C", "C", "C", "C", "C", "C", "C", "C", "C", "C", "C", "C", "C", "C", "C", "C", "C", "C", "C", "C", "C", "C", "C", "C", "C", "C", "C", "C", "C", "C", "C", "C", "C", "C", "C", "C", "C", "C", "N", "N", "N", "N", "N", "N", "Nb", "Nb", "Nb", "Nb", "Nb", "Nb", "Ga", "Ga", "Nb", "Nb", "Nb", "Nb", "Nb", "Nb", "Ga", "Ga", "Nb", "Nb", "Nb", "Nb", "Nb", "Nb"], "cartesian_positions_angstrom": [[1.26, 1.795, -13.638], [3.777, 5.752, -13.638], [1.259, 4.615, -12.936], [3.778, 2.932, -12.936], [-0.0, 7.55, -11.618], [2.518, 7.55, -11.618], [1.259, 2.698, -11.071], [3.778, 4.848, -11.071], [0.034, 1.27, -9.8], [4.999, 6.278, -9.8], [2.481, 1.267, -9.798], [2.553, 6.278, -9.799], [0.001, 3.774, -9.676], [2.518, 3.774, -9.676], [1.257, 6.267, -8.969], [3.776, 1.278, -8.967], [1.257, 1.236, -8.915], [3.777, 6.31, -8.916], [1.259, 3.815, -8.84], [3.778, 3.735, -8.84], [3.778, 0.011, -8.04], [1.257, 7.534, -8.042], [3.779, 2.488, -7.995], [1.26, 5.06, -7.992], [3.776, 5.039, -7.988], [1.256, 2.508, -7.992], [2.517, 7.552, -7.146], [5.036, 7.548, -7.141], [-0.001, 5.05, -7.108], [2.52, 5.05, -7.104], [2.516, 2.498, -7.113], [0.002, 2.5, -7.107], [2.514, 1.245, -6.23], [2.522, 6.307, -6.227], [2.517, 3.771, -6.232], [-0.004, 6.302, -6.224], [5.039, 1.243, -6.226], [-0.001, 3.776, -6.23], [3.775, 3.776, -5.343], [3.774, 1.25, -5.341], [1.261, 1.253, -5.337], [1.26, 6.3, -5.339], [3.776, 6.299, -5.334], [1.259, 3.774, -5.344], [1.259, 5.033, -4.453], [3.777, 2.515, -4.454], [3.777, 5.034, -4.451], [3.776, 7.553, -4.446], [1.259, 2.517, -4.452], [1.259, -0.0, -4.447], [2.518, 0.0, -3.561], [2.518, 2.518, -3.561], [2.518, 5.036, -3.561], [0.0, 0.0, -3.561], [0.0, 2.518, -3.561], [0.0, 5.036, -3.561], [2.518, 1.259, -2.67], [2.518, 3.777, -2.67], [2.518, 6.294, -2.67], [0.0, 1.259, -2.67], [0.0, 3.777, -2.67], [5.036, 6.294, -2.67], [3.777, 6.294, -1.78], [3.777, 1.259, -1.78], [3.777, 3.777, -1.78], [1.259, 6.294, -1.78], [1.259, 1.259, -1.78], [1.259, 3.777, -1.78], [3.777, 7.553, -0.89], [3.777, 2.518, -0.89], [3.777, 5.036, -0.89], [1.259, 7.553, -0.89], [1.259, 2.518, -0.89], [1.259, 5.036, -0.89], [0.0, 5.036, 0.0], [0.0, 0.0, 0.0], [0.0, 2.518, 0.0], [2.518, 5.036, 0.0], [2.518, 0.0, 0.0], [2.518, 2.518, 0.0], [0.0, 6.294, 0.89], [0.0, 1.259, 0.89], [0.0, 3.777, 0.89], [2.518, 6.294, 0.89], [2.518, 1.259, 0.89], [2.518, 3.777, 0.89], [1.259, 3.777, 1.78], [1.259, 6.294, 1.78], [1.259, 1.259, 1.78], [3.777, 3.777, 1.78], [3.777, 6.294, 1.78], [3.777, 1.259, 1.78], [1.259, 5.036, 2.67], [1.259, 7.553, 2.67], [1.259, 2.518, 2.67], [3.777, 5.036, 2.67], [3.777, 7.553, 2.67], [3.777, 2.518, 2.67], [2.518, 2.518, 3.561], [2.518, 5.036, 3.561], [2.518, 0.0, 3.561], [5.036, 2.518, 3.561], [5.036, 5.036, 3.561], [5.036, 0.0, 3.561], [2.519, 6.294, 4.447], [5.034, 1.258, 4.451], [5.033, 6.294, 4.447], [2.518, 1.257, 4.451], [5.038, 3.777, 4.452], [2.516, 3.778, 4.451], [1.259, 6.294, 5.33], [1.26, 3.778, 5.342], [3.776, 1.258, 5.34], [1.258, 1.259, 5.34], [3.776, 6.294, 5.334], [3.776, 3.778, 5.339], [1.258, 2.519, 6.229], [1.259, 7.545, 6.226], [3.777, 5.042, 6.227], [3.776, 2.518, 6.228], [1.257, 5.043, 6.223], [3.776, 7.547, 6.224], [-0.001, 2.518, 7.115], [2.517, 2.52, 7.115], [2.52, 7.546, 7.117], [2.513, 5.042, 7.115], [0.004, 5.043, 7.117], [-0.003, 7.547, 7.116], [2.516, 3.79, 8.001], [5.033, 1.247, 8.0], [2.519, 1.248, 7.997], [0.0, 3.789, 8.0], [2.517, 6.293, 8.027], [-0.001, 6.295, 8.026], [3.775, 1.253, 8.879], [1.257, 3.785, 8.88], [1.259, 1.23, 8.882], [3.776, 3.805, 8.884], [3.776, 6.281, 8.923], [1.258, 6.31, 8.923], [3.776, 2.558, 9.726], [1.258, 2.477, 9.724], [1.258, 5.059, 9.8], [3.777, 7.533, 9.798], [1.258, 0.019, 9.853], [3.775, 5.017, 9.852], [5.035, 2.518, 10.56], [2.517, 2.518, 10.56], [2.481, 5.025, 10.684], [2.554, 7.564, 10.683], [4.998, 7.565, 10.684], [0.035, 5.024, 10.684], [3.777, 1.443, 11.957], [1.258, 3.591, 11.956], [5.035, 6.294, 12.502], [2.516, 6.294, 12.502], [1.258, 1.675, 13.822], [3.776, 3.356, 13.824], [1.258, 4.493, 14.524], [3.775, 0.536, 14.523], [1.257, 7.214, 15.375], [3.776, 5.369, 15.373], [5.035, 2.512, 16.377], [2.517, 2.513, 16.378], [1.258, 5.413, 17.243], [3.776, 7.167, 17.243], [3.776, 4.401, 18.148], [1.258, 0.624, 18.149], [1.259, 3.39, 19.053], [3.776, 1.636, 19.053], [5.035, 6.287, 19.918], [2.517, 6.29, 19.92], [1.259, 1.59, 20.924], [3.776, 3.434, 20.923]]}}], "notes_on_the_results": {"notes": ["the search could add or remove atoms at the chemical potentials given, as if from a reservoir, and the interface energy includes what that gained; had the two crystals been their only source, with pure elements left over, the same cells would give 2.37 J/m², or less if those elements reacted in turn"]}, "run_times": ["structure search with the learned potential PET-MAD, 2 runs (101 to 174 atoms): 690 to 1,497 s each on 16 vCPUs (AMD EPYC).", "r²SCAN relaxation in our DFT code, 2 runs (101 to 174 atoms): 175 to 218 s each on 16 vCPUs (AMD EPYC).", "r²SCAN single point in our DFT code, 2 runs (101 to 174 atoms): 232 to 335 s each on 16 vCPUs (AMD EPYC, Intel Xeon)."]}